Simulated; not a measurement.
{"formula": "CdCr2Se4", "space_group": "Fd-3m", "property": "relaxed structure and ground state", "method": {"name": "r²SCAN+rVV10", "program": "dft", "in_general": "The crystal is relaxed with density functional theory in a plane-wave PAW code, using r²SCAN+rVV10, with spin. That is r²SCAN, a meta-GGA functional, with the nonlocal rVV10 term for dispersion forces. DFT starts from a learned potential's guess (PET-MAD or PET-OMat) where that lies near the starting structure, and from the starting structure too where the guess goes far. A few collinear magnetic orders are tried wherever a moment survives, and the relaxation keeps the starting symmetry unless such an order lowers it. All this is at 0 K, for perfectly ordered crystals, without zero-point energy, spin–orbit coupling or a Hubbard U."}, "structure": {"origin_choice": 2, "cell": {"a": 10.761}, "sites": [["Cd", "8a", 0.125, 0.125, 0.125], ["Cr", "16d", 0.5, 0.5, 0.5], ["Se", "32e", 0.2644, 0.2644, 0.2644]], "relaxed_in": "r²SCAN+rVV10", "starting_structure": "a measured one from the Crystallography Open Database", "before_relaxation": {"space_group": "Fd-3m", "origin_choice": 2, "cell": {"a": 10.74}, "sites": [["Cd", "8a", 0.125, 0.125, 0.125], ["Cr", "16d", 0.5, 0.5, 0.5], ["Se", "32e", 0.2644, 0.2644, 0.2644]]}}, "values": {"volume_Å3_per_atom": 22.25, "density_g_per_cm3": 5.68, "formation_energy_eV_per_atom": -0.829, "cohesive_energy_eV_per_atom": 3.63, "band_gap_eV": 0.9, "least_direct_gap_eV": 1.03, "magnetic_order": "ferromagnetic", "net_spin_moment_μB_per_formula_unit": 6.0, "largest_atomic_spin_moment_μB": 2.94}, "measured": ["Measured at an unlisted temperature: a = 10.740 Å (Raccah et al., Journal of Applied Physics, 1966; COD 9012053). The relaxed volume is 0.6% larger. In the measured cell, the relaxed fractional coordinates put every atom within 0.01 Å of its measured place."], "notes_on_the_results": {"notes": ["Relaxed CdCr₂Se₄: space group Fd-3m, 14 atoms in the primitive cell, 22.25 Å³ per atom, 5.68 g/cm³", "Neighbours: Cd has 4 Se at 2.60 Å [CdSe₄ tetrahedron]. Cr has 6 Se at 2.54 Å [CrSe₆ octahedron, angles 83 to 97°]. Se has 3 Cr at 2.54 Å and 1 Cd at 2.60 Å. The shortest Cr–Cr distance is 3.80 Å.", "Formation energy: −0.829 eV per atom, from hcp Cd (space group P6_3/mmc), antiferromagnetic bcc Cr (space group Im-3m) and trigonal Se (space group P3_121).", "Magnetism: ferromagnetic, with a net moment of 6.00 μB per formula unit (μ₀M = 0.449 T). The moments within atomic spheres, whose radii are about 0.4 of each atom's shortest bond and so grow with it, are Cr 2.94, Se −0.10 μB.", "This is the lowest state found from six collinear starts. On the structure relaxed from parallel spins, rougher runs with fewer k-points give the states these energies in meV per Cr, by the share of Cr–Cr pairs that are opposed: parallel, 0; 1/4 at 3.80 Å and half at 6.59 Å, +17.1; 1/3 at 3.80 Å and 2/3 at 6.59 Å, +22; 2/3 at 3.80 Å and 1/3 at 6.59 Å, +51. With each relaxed and with the full k-points, the best other state lies 16.8 meV per Cr higher. The list leaves out further states, from +59 up.", "Band gap (r²SCAN+rVV10): 0.90 eV, indirect, from Γ to a point near k = (0.86, 0, 0). Both edges belong to the majority spin. The least direct gap within one spin is 1.03 eV, at Γ. Here k is in the reciprocal axes of the conventional cell."]}, "run_times": {"this_calculation": ["r²SCAN+rVV10 single point, 6 runs (14 atoms): from 15 s (4×4×4 k-mesh, light settings) to 78 s (5×5×5 k-mesh, spin-polarised) on 4 vCPUs (Intel Xeon), summing to 5.0 min.", "r²SCAN+rVV10 single point, 4 runs (28 atoms, spin-polarised): from 29 s (32 k-points, light settings) to 45 s (64 k-points) on 16 vCPUs (Intel Xeon), summing to 2.4 min.", "r²SCAN+rVV10 relaxation, 2 runs (spin-polarised): 33 s (14 atoms, 4×4×4 k-mesh, 5 steps) and 7.7 min (28 atoms, 64 k-points, 4 steps) on 16 vCPUs (Intel Xeon).", "r²SCAN+rVV10 single point with band energies, 2 runs (14 atoms, 128 k-points, spin-polarised): 19 s (bands at 32 k-points) and 22 s (bands at 12 k-points) on 16 vCPUs (Intel Xeon).", "Together these used 3.4 vCPU-hours."]}}